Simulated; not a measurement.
{"formula": "Mg4MnSe5", "space_group": "Cm", "property": "relaxed structure and formation energy", "method": {"name": "r²SCAN+rVV10", "program": "dft", "known_error": "On compounds with a large volume per atom in our tests, it missed measured formation enthalpies by 0.06 eV per atom and volumes by 1.7% on average. Its competing phases and elements may have used one too. Put on one zero, their energies agreed within 0.13 meV per atom in nine of ten, but about one magnetic run in fifty ended in another state."}, "notes": ["A learned potential took the relaxation's first steps, and DFT finished it. No distortion of lower symmetry was looked for, except any that an order of spins or orbitals brings, so the crystal may be unstable against one.", "The hull is built from a list of measured and predicted phases of these elements, in the same method. Most of those were relaxed by a learned potential and then loosely by DFT, which in a few left the potential's cell as it was.", "In our tests the cohesive energies of 22 transition metals missed by 0.4 eV per atom on average, and a compound carries its elements' errors in proportion.", "A label such as Mg1 counts that element's sites, in the structure's order.", "The formation energy is relative to hcp Mg, antiferromagnetic δ-Mn (lower in r²SCAN+rVV10 than its usual form) and trigonal Se.", "Our list of phases has no other structure of this formula, so none was compared.", "Its gap is called direct or indirect in the zone of the magnetic cell, which is twice as large as the crystal's primitive cell and folds its bands.", "Without a U, the gap in r²SCAN+rVV10 of a compound with moments on an open d shell can be several times too narrow.", "r²SCAN+rVV10 can choose the wrong magnetic order, or give one to a crystal that really has none."], "values": {"formation_energy_eV_per_atom": -1.336, "energy_above_hull_meV_per_atom": 29, "cohesive_energy_eV_per_atom": 3.76, "band_gap_eV": 2.85, "gap_is_direct": false, "least_direct_gap_eV": 2.88, "density_g_per_cm3": 3.52, "volume_Å3_per_atom": 25.79, "magnetic_order": "antiferromagnetic", "kind_of_order_is_decided_in_this_method": true, "net_moment_μB_per_formula_unit": 0.0, "dimensions_of_bonding": 3, "is_polar": true, "nearest_neighbours_Å": {"Mn–Se": 2.53, "Mg–Se": 2.56}, "neighbours": {"Mg1, Mg2, Mg3 and Mg4": "4 Se at 2.56 to 2.57 Å [MgSe₄ tetrahedron]", "Mn": "4 Se (2 at 2.53 and 2 at 2.54 Å) [MnSe₄ tetrahedron]", "Se1": "2 Mn at 2.53 Å and 2 Mg at 2.57 Å", "Se2 and Se3": "4 Mg at 2.56 to 2.57 Å", "Se4 and Se5": "1 Mn at 2.54 Å and 3 Mg at 2.56 to 2.57 Å"}, "lowest_mixture_of_other_formulas": [{"formula": "MgSe", "space_group": "Fm-3m", "share_of_atoms": 0.8, "formation_energy_eV_per_atom": -1.473, "structure_is_from": "the Materials Project"}, {"formula": "MnSe", "space_group": "P6_3/mmc", "share_of_atoms": 0.2, "formation_energy_eV_per_atom": -0.93, "structure_is_from": "the Materials Project"}], "energy_above_that_mixture_meV_per_atom": 29}, "structure": {"cell": {"a": 13.866, "b": 4.176, "c": 10.239, "beta": 119.54}, "sites": [["Mg", "2a", 0, 0, 0], ["Mg", "2a", 0.2008, 0, 0.8012], ["Mg", "2a", 0.399, 0, 0.597], ["Mg", "2a", 0.598, 0, 0.3986], ["Mn", "2a", 0.7988, 0, 0.1988], ["Se", "2a", 0.2016, 0, 0.0529], ["Se", "2a", 0.4003, 0, 0.8486], ["Se", "2a", 0.6, 0, 0.6503], ["Se", "2a", 0.798, 0, 0.446], ["Se", "2a", 0.9969, 0, 0.2483]], "relaxed_in": "r²SCAN+rVV10", "before_relaxation": {"source": "a guess, made by putting other elements into another crystal's structure, and relaxing or resizing it with learned potentials", "space_group": "Cm", "cell": {"a": 13.92, "b": 4.2, "c": 10.286, "beta": 119.38}, "sites": [["Mg", "2a", 0, 0, 0], ["Mg", "2a", 0.1994, 0, 0.7999], ["Mg", "2a", 0.3995, 0, 0.5991], ["Mg", "2a", 0.5995, 0, 0.3993], ["Mn", "2a", 0.7998, 0, 0.1998], ["Se", "2a", 0.2014, 0, 0.0521], ["Se", "2a", 0.3996, 0, 0.8493], ["Se", "2a", 0.5997, 0, 0.6499], ["Se", "2a", 0.7997, 0, 0.4477], ["Se", "2a", 0.9983, 0, 0.2495]]}}, "notes_on_the_results": {"notes": ["Through their 4 Se, Mg1 and Mg4 each share corners with 9 Mg (Mg–Se–Mg 108 to 110°) and 3 Mn. Through their 4 Se, Mg2 and Mg3 each share corners with 10 Mg (Mg–Se–Mg 108 to 110°) and 2 Mn. Through its 4 Se, Mn shares corners with 10 Mg and 2 Mn (Mn–Se–Mn 111°).", "The relaxed crystal is itself among the listed phases, one built by analogy with a form of Zn₄MnSe₅."]}, "run_times": {"relaxation_and_ground_state": ["The learned potential PET-OMat, first guess at the structure, which DFT may not use (10 atoms): 7 s on 4 vCPUs (Intel Xeon).", "r²SCAN+rVV10 single point, 4 runs (10 atoms, spin-polarised): from 17 s (36 k-points, light settings) to 22 s (48 k-points, light settings) on 4 vCPUs (AMD EPYC), summing to 78 s.", "r²SCAN+rVV10 single point, 6 runs (spin-polarised): from 10 s (20 atoms, 18 k-points, light settings) to 43 s (20 atoms, 80 k-points) on 16 vCPUs (AMD EPYC), summing to 1.7 min.", "r²SCAN+rVV10 relaxation, 2 runs (spin-polarised, 4 steps): 9 s (10 atoms, 36 k-points) and 29 s (20 atoms, 24 k-points) on 16 vCPUs (AMD EPYC).", "r²SCAN+rVV10 single point with band energies, 2 runs (20 atoms, 80 k-points, spin-polarised): 59 s (bands at 29 k-points) and 1.9 min (bands at 106 k-points) on 16 vCPUs (AMD EPYC).", "Together these used 90 vCPU-minutes."]}}